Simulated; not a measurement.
{"formula": "Sn5AsTe4", "space_group": "I4/mmm", "property": "electric field gradients and quadrupole couplings", "method": {"name": "r²SCAN+rVV10", "program": "dft", "known_error": "In our tests on 74 crystals, 83 quadrupole couplings of various elements lay typically 10% from the measured ones, and within 25% four times in five, though small ones can be far off."}, "notes": ["Spin–orbit coupling is left out, which can move the gradients at and beside Sn and Te. In our tests it moved some heavy elements' by next to nothing, and Bi's in Bi₂Se₃ by over half."], "caution": "Some of these results are doubtful; see the notes after them.", "structure": {"cell": {"a": 4.38, "c": 31.204}, "sites": [["Sn", "2a", 0, 0, 0], ["Sn", "4e", 0, 0, 0.2017], ["Sn", "4e", 0, 0, 0.4098], ["As", "2b", 0, 0, 0.5], ["Te", "4e", 0, 0, 0.1], ["Te", "4e", 0, 0, 0.3015]], "relaxed_in": "r²SCAN+rVV10", "starting_structure": "a calculated one from the Alexandria database"}, "values": {"sites": null}, "ground_state": {"method": "r²SCAN+rVV10", "program": "dft", "energy_above_hull_meV_per_atom": 45, "magnetic_order": "none"}, "notes_on_the_results": {"notes": ["The gradients are for atoms at rest. Vzz is the tensor's principal value of largest size, in 10²¹ V/m², and η its asymmetry. C_Q is the size of eQVzz/h, for ⁷⁵As, which has spin 3/2 and Q = +311 mb (Stone, IAEA, INDC(NDS)-0833, 2021). A site's number counts its element's sites in the structure's order. None is given as a value, since a gradient at As didn't settle.", "The gradient at As didn't settle, since its Vzz of about +0.79 changes by 0.66 on a coarser mesh of k-points.", "Vzz at other sites: Sn1 +4.45, Sn2 +1.66, Sn3 −3.93, Te1 −3.26, Te2 −6.25.", "At another element's site that isn't called unsure, a coarser mesh of k-points may change the gradient by up to a quarter, or by 0.04 × 10²¹ V/m² where it is small."]}, "run_times": {"this_property": ["r²SCAN+rVV10 single point with electric field gradients, 2 runs (10 atoms): 12 s (675 k-points) and 17 s (1,323 k-points) on 16 vCPUs (AMD EPYC)."]}}